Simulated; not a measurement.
{"material": "amorphous SiO₂/largely crystalline HfO₂ with an oxide layer of 75% Ba and 25% Sr", "family": "dipole layers between amorphous silica and largely crystalline hafnia", "design": {"dopant": "Sr", "codopant": "Ba", "share": 75}, "added_cations_1e14_per_cm2": {"Ba": 5.44, "Sr": 1.81}, "method": "Learned potentials made this structure. NEP89 quenched the two films, and PET-MAD relaxed them, and then, with every mass set to 25 u, melted the middle of the stack at 5000 K, held it at 3200 K for 4.5 ps, cooled it to 1400 K in 9 ps and then to 100 K, and relaxed it. r²SCAN at 500 eV (PAW, Γ point, dipole correction) then relaxed it for up to 12 steps, towards 0.12 eV/Å. Atoms tagged 0 stayed where the potentials put them, and those tagged 2 moved as one body. The undoped stacks' and crystalline oxides' values were calculated beforehand in the DFT code, with the same PAW files. A threshold shift is the vacuum step of a blank, which is the same stack with a layer of HfO₂, less this stack's.", "check_against_measurements": "This method missed its check: for six elements, differences between mean shifts were 0.32 V off, where 0.25 was allowed and predicting no change gives 0.44. That supports a large change's direction, and not its size. The other quantities are unchecked. No measured shift was compared for Ba. Measured with Sr alone, in other stacks: the most negative of five caps of unknown dose (Kirsch et al., Applied Physics Letters, 2008), whose shifts were 0.25 to 0.6 V in size (Sivasubramani et al., VLSI Symposium 2007).", "limits": "There is no silicon channel, gate metal or fixed charge, and the layer was put at the interface by hand. The potentials have no explicit long-range electrostatics. PET-MAD's energies favour large dipoles more than r²SCAN's do, so it probably exaggerates differences between layers. The slab's free faces can set its gap. The melt's height is fixed by an assumed volume for each oxide, which the added thickness mostly repeats.", "note": "This is one small glass. Its step scatters from glass to glass by 0.6 to 1.2 V, depending on the layer, so only the mean of many is a prediction. A state's shares are as the DFT code divides it among the atoms, and another division would give other shares.", "zero_of_the_shifts": "The blank only adds HfO₂ to HfO₂, which should shift nothing, yet its vacuum step lies 0.26 ± 0.05 V from that of the stack with no layer, for an unknown cause. So the zero of these shifts is unsure by about that much, and those from the blank were mostly more negative than the measured ones.", "threshold_shift_of_all_cells_V": {"mean": -1.369, "standard_error": 0.078, "cells": 128, "mean_from_the_stack_with_no_layer": -1.104}, "r2SCAN": {"vacuum_step_hafnia_less_silica_eV": -0.018, "slab_gap_eV": 3.65, "highest_filled_state_shares": {"O": 0.95, "Si": 0.0, "Hf": 0.05, "Sr": 0.0, "Ba": 0.0}, "lowest_empty_state_shares": {"O": 0.65, "Si": 0.23, "Hf": 0.03, "Sr": 0.02, "Ba": 0.06}, "threshold_shift_V": -1.574, "largest_force_left_eV_per_angstrom": 0.69, "dopants": {"Ba": {"effective_coordination_number": 5.62, "oxygen_bond_angstrom": 2.731, "share_of_its_oxygens_on_Si": 0.33, "share_of_its_oxygens_on_Hf": 0.71}, "Sr": {"effective_coordination_number": 5.35, "oxygen_bond_angstrom": 2.523, "share_of_its_oxygens_on_Si": 0.18, "share_of_its_oxygens_on_Hf": 0.91}}, "Si_O_Si_bridges": 45, "oxygens_on_one_Si": 6, "O_O_bonds": 0}, "structure_from_the_learned_potentials": {"cell_angstrom": [10.5, 10.5, 29.0], "elements": "O O O Si O Si O Si O O O Si Si O Si O Si O O Si O O O Si Si O O O Si Si O Si O Si O Si O Si O Si O O Si O Si O O O O Si O O O O O O O O O O Si O Si O Si O O O O O Si O O O O O Hf O Hf Hf Hf Hf O O O O Hf O O Hf O O Hf O O Hf O O Hf O O O Hf O O O O Hf O Hf Hf O O O Hf O Hf O Hf O Hf O O Hf O O O O O O O O O O Hf Hf O Hf O Hf O O Hf O Sr O Ba Sr O Ba Ba Ba O O O O Ba O O Ba", "tags": "0001011001011100000101101101110001101010100110110100101011000011010100011111211122112121222222122211211121212212221112121112222121121121221221121111111111111111", "positions_angstrom": [[5.747, 2.725, 7.377], [1.735, 3.892, 5.408], [0.318, 4.396, 7.555], [6.456, 2.843, 8.822], [6.294, 5.914, 7.237], [4.985, 2.48, 11.383], [1.84, 3.749, 9.594], [0.259, 4.372, 5.928], [9.318, 0.576, 5.147], [4.706, 6.28, 11.252], [5.131, 6.697, 5.141], [0.186, 8.573, 11.272], [0.893, 4.933, 8.976], [0.995, 2.217, 11.567], [8.843, 1.992, 5.807], [10.344, 5.91, 5.524], [7.461, 5.685, 8.339], [9.013, 8.357, 5.787], [1.593, 8.544, 7.511], [8.397, 10.063, 12.416], [6.5, 4.325, 5.186], [5.682, 9.265, 9.509], [0.97, 10.019, 11.521], [5.953, 2.95, 5.788], [1.684, 7.865, 8.941], [7.047, 5.718, 12.412], [3.918, 0.04, 8.374], [10.396, 5.313, 10.247], [0.374, 5.716, 11.808], [4.272, 8.976, 8.718], [9.634, 3.344, 5.317], [9.035, 6.769, 5.989], [1.346, 0.962, 8.179], [2.01, 3.422, 11.163], [4.899, 0.913, 10.921], [6.416, 5.857, 5.608], [0.32, 8.321, 9.687], [2.049, 9.017, 6.028], [6.892, 1.307, 9.26], [10.226, 0.905, 8.21], [7.065, 6.377, 9.762], [4.352, 7.884, 7.48], [3.193, 3.701, 6.136], [1.768, 6.27, 8.751], [6.238, 6.114, 11.135], [0.735, 9.336, 5.171], [3.046, 8.423, 9.659], [5.814, 2.74, 12.7], [9.304, 1.963, 7.376], [6.163, 0.17, 10.216], [8.743, 6.346, 7.561], [9.842, 10.011, 7.483], [1.694, 4.749, 12.05], [4.4, 3.028, 5.223], [9.158, 8.754, 11.764], [3.531, 5.275, 6.618], [5.518, 3.334, 10.066], [3.463, 2.984, 11.64], [7.236, 1.981, 5.472], [2.794, 10.474, 6.136], [9.833, 9.723, 5.883], [7.792, 6.409, 5.033], [0.142, 0.913, 11.227], [9.41, 0.886, 12.294], [3.943, 6.858, 6.244], [9.904, 0.965, 9.795], [7.516, 4.09, 8.656], [0.968, 7.28, 11.887], [2.828, 7.73, 5.43], [3.059, 2.506, 7.259], [2.815, 0.906, 7.488], [7.15, 10.286, 11.432], [2.258, 8.01, 20.312], [2.295, 2.664, 20.342], [7.432, 2.914, 15.466], [0.325, 7.855, 18.207], [0.481, 5.618, 23.536], [3.036, 6.908, 15.043], [9.043, 3.29, 16.567], [0.521, 2.03, 19.677], [2.232, 8.282, 22.432], [7.48, 5.618, 23.536], [3.69, 7.324, 17.848], [9.171, 5.725, 19.558], [7.481, 6.871, 21.953], [10.251, 2.013, 15.397], [9.23, 8.282, 22.434], [5.773, 1.3, 18.452], [7.478, 4.147, 22.149], [5.727, 3.031, 22.438], [0.479, 9.397, 22.149], [9.228, 4.47, 23.964], [7.481, 0.366, 23.542], [7.478, 1.62, 21.961], [0.193, 8.836, 14.169], [0.48, 0.365, 23.543], [5.735, 9.719, 23.964], [2.23, 4.468, 23.966], [4.656, 7.712, 15.97], [0.271, 0.189, 19.061], [7.483, 9.399, 22.145], [7.841, 0.094, 19.323], [7.408, 6.696, 19.811], [4.178, 10.218, 19.681], [5.725, 1.663, 23.915], [5.743, 8.146, 20.304], [2.228, 6.911, 23.904], [0.408, 6.698, 19.863], [5.73, 6.913, 23.906], [3.979, 5.618, 23.534], [4.06, 1.644, 19.72], [3.976, 4.145, 22.146], [9.228, 9.717, 23.967], [9.232, 1.661, 23.915], [1.714, 2.092, 16.483], [1.605, 0.155, 15.82], [9.318, 9.263, 18.62], [2.227, 1.658, 23.917], [10.161, 10.383, 15.169], [5.727, 4.472, 23.96], [5.999, 9.653, 18.884], [5.652, 2.872, 20.35], [7.826, 3.246, 18.172], [2.228, 3.028, 22.441], [0.48, 6.87, 21.951], [3.98, 6.871, 21.951], [2.232, 9.716, 23.962], [2.838, 1.553, 18.051], [9.232, 6.911, 23.908], [5.375, 9.332, 17.081], [7.546, 8.102, 18.386], [0.48, 1.618, 21.959], [2.092, 5.583, 19.383], [9.463, 5.05, 15.955], [9.228, 3.03, 22.44], [3.766, 6.674, 19.731], [3.977, 1.619, 21.959], [5.733, 8.282, 22.432], [9.304, 8.168, 20.374], [3.982, 0.365, 23.542], [3.984, 9.398, 22.148], [9.268, 2.687, 20.331], [7.387, 2.049, 19.674], [0.48, 4.145, 22.149], [2.336, 9.492, 18.209], [2.826, 3.486, 15.726], [5.616, 4.187, 17.226], [2.53, 8.778, 13.605], [5.686, 5.721, 19.346], [1.434, 5.766, 16.646], [6.011, 0.565, 15.304], [8.31, 3.411, 13.131], [4.704, 9.053, 14.509], [9.786, 5.506, 12.902], [8.124, 10.02, 13.982], [9.143, 9.741, 16.656], [4.27, 5.009, 13.654], [5.884, 6.244, 15.583], [0.374, 2.938, 17.822], [8.43, 7.042, 14.627]]}, "structure_after_r2SCAN": {"cell_angstrom": [10.5, 10.5, 29.0], "elements": "O O O Si O Si O Si O O O Si Si O Si O Si O O Si O O O Si Si O O O Si Si O Si O Si O Si O Si O Si O O Si O Si O O O O Si O O O O O O O O O O Si O Si O Si O O O O O Si O O O O O Hf O Hf Hf Hf Hf O O O O Hf O O Hf O O Hf O O Hf O O Hf O O O Hf O O O O Hf O Hf Hf O O O Hf O Hf O Hf O Hf O O Hf O O O O O O O O O O Hf Hf O Hf O Hf O O Hf O Sr O Ba Sr O Ba Ba Ba O O O O Ba O O Ba", "tags": "0001011001011100000101101101110001101010100110110100101011000011010100011111211122112121222222122211211121212212221112121112222121121121221221121111111111111111", "positions_angstrom": [[5.747, 2.725, 7.377], [1.735, 3.892, 5.408], [0.318, 4.396, 7.555], [6.452, 2.843, 8.822], [6.294, 5.914, 7.237], [4.947, 2.387, 11.331], [1.958, 3.801, 9.544], [0.259, 4.372, 5.928], [9.318, 0.576, 5.147], [4.702, 6.508, 11.248], [5.131, 6.697, 5.141], [0.326, 8.65, 11.492], [0.948, 4.949, 8.946], [0.829, 2.368, 11.487], [8.843, 1.992, 5.807], [10.344, 5.91, 5.524], [7.461, 5.685, 8.339], [9.013, 8.357, 5.787], [1.593, 8.544, 7.511], [8.448, 9.961, 12.29], [6.5, 4.325, 5.186], [5.714, 9.256, 9.452], [1.139, 10.185, 11.253], [5.953, 2.95, 5.788], [1.656, 7.911, 8.989], [6.966, 5.582, 12.318], [3.918, 0.04, 8.374], [10.437, 5.244, 10.212], [0.456, 5.736, 11.733], [4.276, 8.973, 8.71], [9.634, 3.344, 5.317], [9.035, 6.769, 5.989], [1.346, 0.962, 8.179], [2.002, 3.426, 11.114], [4.893, 0.827, 10.88], [6.416, 5.857, 5.608], [0.363, 8.366, 9.794], [2.049, 9.017, 6.028], [6.899, 1.313, 9.255], [10.226, 0.905, 8.21], [7.05, 6.411, 9.729], [4.352, 7.884, 7.48], [3.193, 3.701, 6.136], [1.768, 6.313, 8.717], [6.214, 6.215, 11.1], [0.735, 9.336, 5.171], [3.073, 8.432, 9.664], [5.805, 2.638, 12.632], [9.304, 1.963, 7.376], [6.187, 0.137, 10.18], [8.743, 6.346, 7.561], [9.842, 10.011, 7.483], [1.744, 4.726, 12.049], [4.4, 3.028, 5.223], [9.178, 8.746, 11.527], [3.531, 5.275, 6.618], [5.471, 3.292, 10.045], [3.411, 2.837, 11.599], [7.236, 1.981, 5.472], [2.794, 10.474, 6.136], [9.833, 9.723, 5.883], [7.792, 6.409, 5.033], [0.154, 0.952, 11.137], [9.462, 0.795, 12.26], [3.943, 6.858, 6.244], [9.828, 1.051, 9.755], [7.516, 4.09, 8.656], [1.184, 7.197, 11.708], [2.828, 7.73, 5.43], [3.059, 2.506, 7.259], [2.815, 0.906, 7.488], [7.146, 10.289, 11.425], [2.465, 7.75, 19.931], [2.506, 2.38, 19.937], [7.611, 2.673, 15.161], [0.572, 7.527, 17.847], [0.696, 5.354, 23.144], [3.151, 6.816, 14.746], [9.203, 3.039, 16.288], [0.724, 1.737, 19.31], [2.447, 8.019, 22.039], [7.695, 5.355, 23.144], [3.925, 7.128, 17.519], [9.383, 5.449, 19.202], [7.697, 6.607, 21.56], [10.377, 1.682, 15.163], [9.446, 8.018, 22.042], [5.974, 1.028, 18.071], [7.694, 3.883, 21.756], [5.943, 2.767, 22.046], [0.695, 9.133, 21.756], [9.444, 4.207, 23.571], [7.697, 0.102, 23.15], [7.694, 1.356, 21.568], [0.416, 8.911, 13.243], [0.696, 0.102, 23.15], [5.95, 9.455, 23.572], [2.446, 4.205, 23.574], [4.828, 7.502, 15.639], [0.464, -0.09, 18.639], [7.698, 9.136, 21.753], [8.085, -0.174, 18.796], [7.633, 6.449, 19.423], [4.398, 9.93, 19.274], [5.94, 1.399, 23.522], [6.004, 7.907, 19.903], [2.444, 6.647, 23.512], [0.629, 6.394, 19.504], [5.945, 6.65, 23.514], [4.194, 5.355, 23.142], [4.264, 1.35, 19.348], [4.192, 3.882, 21.754], [9.444, 9.454, 23.574], [9.447, 1.397, 23.522], [1.915, 1.808, 16.118], [1.863, -0.076, 15.259], [9.559, 8.934, 18.191], [2.443, 1.395, 23.525], [10.42, 10.197, 14.705], [5.943, 4.209, 23.568], [6.217, 9.396, 18.451], [5.854, 2.596, 19.952], [7.993, 3.003, 17.858], [2.443, 2.764, 22.049], [0.695, 6.606, 21.559], [4.196, 6.607, 21.559], [2.448, 9.453, 23.569], [3.053, 1.244, 17.639], [9.448, 6.648, 23.516], [5.602, 9.138, 16.64], [7.777, 7.808, 17.924], [0.695, 1.355, 21.567], [2.328, 5.324, 18.999], [9.641, 4.775, 15.644], [9.444, 2.767, 22.048], [3.989, 6.426, 19.378], [4.192, 1.356, 21.567], [5.948, 8.019, 22.04], [9.507, 7.908, 19.963], [4.198, 0.102, 23.15], [4.2, 9.135, 21.756], [9.477, 2.397, 19.944], [7.598, 1.748, 19.316], [0.696, 3.882, 21.757], [2.527, 9.198, 17.843], [2.994, 3.243, 15.416], [5.749, 3.853, 16.974], [2.982, 8.541, 13.018], [5.898, 5.473, 18.997], [1.606, 5.504, 16.309], [5.989, 0.477, 14.845], [8.392, 3.423, 12.867], [5.045, 8.726, 14.077], [9.795, 5.629, 12.782], [8.234, 9.805, 13.856], [9.688, 9.102, 16.122], [4.365, 4.831, 13.473], [5.99, 5.964, 15.364], [0.579, 2.668, 17.466], [8.422, 6.918, 14.677]]}, "run_times": ["melt and quench of 2 cells with the learned potential PET-MAD, 64 runs (160 atoms): 3,698 to 8,943 s each on 4 vCPUs (AMD EPYC, Intel Xeon).", "r²SCAN relaxation, 128 runs (160 atoms): 133 to 767 s each on 16 vCPUs (AMD EPYC, Intel Xeon).", "HSE06 single point, 4 runs (160 atoms): 456 to 1,087 s each on 16 vCPUs (AMD EPYC, Intel Xeon)."]}